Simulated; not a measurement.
{"formula": "PtGeO4", "space_group": "P2/m", "property": "refractive index and optical absorption", "method": {"name": "r²SCAN by independent particles, moved to HSE06's gap, without excitons, local fields, phonons or spin–orbit coupling", "program": "dft", "known_error": "In our tests on 54 crystals with direct gaps over 1.2 eV, it missed the refractive index measured below the gap by 3% on average, while Abbe numbers were about a quarter too high, and absorption near the edge was often only half the measured."}, "notes": ["The onsets share the error of HSE06's gap. We have no test on such crystals, and in our tests on nine compounds of Pd, Pt or Ir without moments, none an oxide, fluoride or chloride, HSE06 missed the measured gap by 0.3 eV on average, either way.", "Coordinates of k are in the reciprocal axes of the conventional cell."], "caution": "Some of these results are doubtful; see the notes after them.", "values": {"refractive_index_at_long_wavelengths": 2.5, "electronic_permittivity": 6.27, "refractive_index_at_589_nm": 2.41, "refractive_index_at_589_nm_by_polarisation": {"at 27° from c": 2.31, "at 27° from a": 2.38, "along b": 2.52}, "birefringence_at_long_wavelengths": 0.177, "birefringence_at_589_nm": 0.205, "abbe_number": null, "onset_of_direct_absorption_at_1_per_μm_eV": 1.41, "onset_above_band_gap_eV": 0.0, "onset_of_direct_absorption_at_10_per_μm_eV": 1.43, "direct_absorption_at_589_nm_per_μm": 2.0, "efficiency_of_an_ideal_solar_cell_0.5_μm_thick_by_direct_absorption_percent": 30.4}, "structure": {"cell": {"a": 4.441, "b": 3.027, "c": 4.512, "beta": 90.16}, "sites": [["Pt", "1a", 0, 0, 0], ["Ge", "1h", 0.5, 0.5, 0.5], ["O", "2m", 0.3041, 0, 0.6741], ["O", "2n", 0.2172, 0.5, 0.1892]], "relaxed_in": "r²SCAN", "starting_structure": "a calculated one from the Open Quantum Materials Database"}, "ground_state": {"method": "r²SCAN", "program": "dft", "energy_above_hull_meV_per_atom": 41, "magnetic_order": "none"}, "notes_on_the_results": {"notes": ["Every transition is moved up by 0.91 eV, which makes the least direct gap 1.41 eV, as in HSE06. That is also its band gap.", "The transition across r²SCAN's least direct gap, at a point near k = (0.45, 0, 0.43), is weak: its Kane energy 2|p|²/m is 0.16 eV, as a mean over polarisations. No transition at that point up to 3.0 eV higher has a mean Kane energy of 1 eV. But absorption is strong just above that gap, so the transition across the least direct gap doesn't describe the edge.", "Up to 8 eV, the mean ε₂, smoothed by 0.1 eV, has peaks of 2.4 at 1.5 eV, 3.7 at 4.2 eV, 8.3 at 5.6 eV and 7.9 at 6.3 eV.", "Light of 589 nm lies above the direct gap, so the index there is the real part of a complex one, which we haven't tested and which can change fast with the wavelength. The mean index rises by 0.1675 from 656 to 486 nm, for an Abbe number of 8.4, which doesn't count, since the crystal absorbs at or near those wavelengths.", "Sunlight (AM1.5G) offers 32.6 mA/cm² above the band gap of 1.41 eV, of which a film 500 nm thick on a mirror, with no reflection at its front, absorbs 29.8. With only the radiative loss of a perfect absorber with that gap, a film's efficiency would be 30.4%. That is as uncertain as the absorption near the edge.", "The shift exceeds the gap that it corrects, so the strength of the absorption near the edge is uncertain. If p, d or f levels of Pt form a band edge, spin–orbit coupling mixes them, which can brighten a weak or forbidden transition, though not one that parity forbids.", "Spin–orbit coupling, which is left out, widens the least direct gap by 0.26 eV, and may move the onsets by as much.", "The remaining notes are on the crystal's structure and ground state.", "In r²SCAN, a gap as narrow as this crystal's is often half the real one, or less."]}, "run_times": {"this_property": ["HSE06 single point with band energies (6 atoms, 216 k-points, bands at 2 k-points): 11 s on 16 vCPUs (AMD EPYC).", "r²SCAN single point with independent-particle optics (6 atoms, 504 k-points, 252-point k-mesh for the optics, 49 bands, k·p interpolation between the k-points): 31 s on 4 vCPUs (AMD EPYC).", "r²SCAN single point with independent-particle optics (6 atoms, 504 k-points, 1 k-point for the optics, 14 empty bands): 12 s on 4 vCPUs (AMD EPYC).", "Together these used 5.8 vCPU-minutes."]}}